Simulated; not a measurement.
{"material": "amorphous SiO₂/largely crystalline HfO₂ with an oxide layer of 75% U and 25% Al", "family": "dipole layers between amorphous silica and largely crystalline hafnia", "design": {"dopant": "U", "codopant": "Al", "share": 25}, "added_cations_1e14_per_cm2": {"Al": 1.81, "U": 5.44}, "method": "Learned potentials made this structure. NEP89 quenched the two films, and PET-MAD relaxed them, and then, with every mass set to 25 u, melted the middle of the stack at 5000 K, held it at 3200 K for 4.5 ps, cooled it to 1400 K in 9 ps and then to 100 K, and relaxed it. r²SCAN at 500 eV (PAW, Γ point, dipole correction) then relaxed it for up to 12 steps, towards 0.12 eV/Å. Atoms tagged 0 stayed where the potentials put them, and those tagged 2 moved as one body. The undoped stacks' and crystalline oxides' values were calculated beforehand in the DFT code, with the same PAW files. A threshold shift is the vacuum step of a blank, which is the same stack with a layer of HfO₂, less this stack's.", "check_against_measurements": "This method missed its check: for six elements, differences between mean shifts were 0.32 V off, where 0.25 was allowed and predicting no change gives 0.44. That supports a large change's direction, and not its size. The other quantities are unchecked. Measured with Al alone, in other stacks: +40 mV for each 10¹⁴/cm² (Suarez-Segovia et al., IEEE Electron Device Letters), and +0.12 V for 0.56 nm of its oxide (Zheng et al., IEEE Transactions on Electron Devices, 2022). No measured shift was compared for U.", "limits": "There is no silicon channel, gate metal or fixed charge, and the layer was put at the interface by hand. The potentials have no explicit long-range electrostatics. PET-MAD's energies favour large dipoles more than r²SCAN's do, so it probably exaggerates differences between layers. The slab's free faces can set its gap. The melt's height is fixed by an assumed volume for each oxide, which the added thickness mostly repeats.", "note": "This is one small glass. Its step scatters from glass to glass by 0.6 to 1.2 V, depending on the layer, so only the mean of many is a prediction. A state's shares are as the DFT code divides it among the atoms, and another division would give other shares.", "zero_of_the_shifts": "The blank only adds HfO₂ to HfO₂, which should shift nothing, yet its vacuum step lies 0.26 ± 0.05 V from that of the stack with no layer, for an unknown cause. So the zero of these shifts is unsure by about that much, and those from the blank were mostly more negative than the measured ones. This layer's mean shift is negative from the blank and positive from the stack with no layer, so the calculation doesn't show which way it moves a threshold.", "threshold_shift_of_all_cells_V": {"mean": -0.113, "standard_error": 0.063, "cells": 118, "mean_from_the_stack_with_no_layer": 0.161}, "r2SCAN": {"vacuum_step_hafnia_less_silica_eV": -2.082, "slab_gap_eV": 0.885, "highest_filled_state_shares": {"Si": 0.07, "O": 0.93, "Hf": 0.0, "U": 0.0, "Al": 0.0}, "lowest_empty_state_shares": {"Si": 0.0, "O": 0.1, "Hf": 0.0, "U": 0.9, "Al": 0.0}, "threshold_shift_V": 0.299, "largest_force_left_eV_per_angstrom": 0.232, "dopants": {"Al": {"effective_coordination_number": 4.89, "oxygen_bond_angstrom": 1.844, "share_of_its_oxygens_on_Si": 0.0, "share_of_its_oxygens_on_Hf": 0.89}, "U": {"effective_coordination_number": 4.26, "oxygen_bond_angstrom": 1.993, "share_of_its_oxygens_on_Si": 0.28, "share_of_its_oxygens_on_Hf": 0.48}}, "Si_O_Si_bridges": 41, "oxygens_on_one_Si": 13, "O_O_bonds": 0}, "structure_from_the_learned_potentials": {"cell_angstrom": [10.5, 10.5, 30.0], "elements": "Si Si Si O O Si O Si O O O O O Si O Si O Si O O O Si O O Si O O O O O Si Si Si O Si Si O Si O O O O Si O Si O O O O O Si Si O O O Si Si O O O Si O O Si O O O O O O O O O O Hf O Hf Hf Hf O O Hf O O O O O O Hf Hf O Hf Hf O O Hf Hf O O Hf Hf Hf O O O Hf O Hf O Hf Hf O O O O O Hf O O Hf O O O O O O O O O O Hf O O O O O Hf O O Hf O O O Hf O O U O O Al O O O U U O O O U U O O O O O O Al O O U O O O", "tags": "01111111100001010101110111110010001100111110011111000000000100001001011121112222112112211221212212122121211122121112112211112121121122212122222111111111111111111111111111111", "positions_angstrom": [[6.223, 4.49, 6.494], [7.114, 4.534, 9.355], [8.338, 2.411, 10.722], [7.777, 10.034, 14.024], [9.807, 3.891, 19.461], [1.632, 5.578, 10.708], [1.027, 4.768, 9.442], [3.165, 7.604, 14.203], [0.362, 3.053, 14.058], [4.187, 0.811, 5.843], [7.568, 8.087, 5.945], [6.368, 3.982, 8.022], [7.666, 4.291, 5.746], [4.941, 7.682, 16.895], [9.73, 7.758, 7.426], [4.791, 1.268, 11.965], [4.166, 2.169, 8.038], [2.422, 10.083, 12.616], [9.373, 4.705, 7.681], [1.991, 9.516, 11.17], [6.276, 1.321, 12.566], [4.396, 6.05, 11.804], [4.89, 8.663, 6.299], [1.918, 6.645, 14.548], [4.412, 3.664, 13.608], [5.039, 4.958, 12.818], [2.188, 8.355, 16.38], [6.255, 9.289, 10.344], [3.679, 10.112, 8.137], [10.27, 10.38, 7.154], [7.23, 10.245, 9.395], [9.988, 9.17, 8.168], [6.169, 7.696, 6.754], [6.127, 0.39, 8.319], [5.422, 8.002, 9.747], [0.774, 1.527, 14.321], [9.416, 6.224, 5.397], [9.2, 7.764, 5.892], [9.474, 3.129, 9.786], [3.776, 7.216, 12.748], [3.736, 8.179, 9.623], [6.788, 1.008, 16.084], [2.096, 8.514, 9.902], [8.571, 9.499, 8.845], [10.389, 3.931, 8.693], [0.891, 5.199, 12.084], [7.902, 0.953, 10.213], [5.41, 3.022, 14.712], [3.23, 5.322, 10.924], [3.959, 0.013, 12.53], [9.216, 4.729, 6.05], [3.746, 9.859, 6.517], [6.428, 7.874, 8.378], [5.076, 3.48, 5.888], [2.205, 9.547, 5.976], [0.645, 10.102, 5.821], [0.906, 2.618, 6.151], [0.977, 9.071, 8.788], [0.717, 1.18, 5.349], [5.463, 6.724, 10.771], [3.995, 2.358, 6.417], [5.842, 6.102, 6.456], [2.51, 2.918, 6.025], [4.596, 0.791, 8.8], [4.577, 1.115, 10.354], [0.59, 2.769, 7.771], [10.373, 3.712, 5.474], [1.431, 7.127, 10.36], [10.183, 8.895, 5.126], [6.318, 0.823, 19.202], [4.014, 2.613, 12.443], [2.086, 1.634, 15.339], [9.778, 4.681, 23.052], [4.46, 9.171, 17.561], [7.868, 4.669, 19.532], [2.451, 5.192, 16.791], [1.03, 0.546, 23.345], [6.278, 8.455, 24.442], [2.774, 3.208, 24.444], [6.278, 9.929, 23.053], [3.024, 4.061, 14.409], [9.818, 2.224, 20.739], [6.278, 1.956, 22.86], [6.482, 8.815, 19.313], [8.168, 5.14, 17.463], [4.526, 1.912, 24.817], [1.028, 1.917, 24.817], [4.618, 0.791, 21.218], [4.512, 4.854, 19.195], [9.778, 3.21, 24.445], [2.78, 9.931, 23.059], [6.262, 7.426, 20.753], [6.275, 3.207, 24.444], [2.584, 5.506, 19.652], [1.028, 7.165, 24.818], [9.781, 8.459, 24.446], [2.791, 3.197, 16.764], [2.778, 1.959, 22.859], [6.315, 5.951, 19.412], [4.528, 0.545, 23.344], [4.526, 5.793, 23.338], [8.186, 9.908, 19.728], [6.281, 7.205, 22.855], [4.328, 6.638, 17.958], [8.024, 1.912, 24.816], [1.189, 4.845, 13.974], [0.301, 5.615, 18.31], [2.799, 7.174, 20.731], [8.029, 7.162, 24.811], [1.027, 5.798, 23.342], [2.88, 2.152, 20.625], [1.024, 4.359, 24.871], [4.432, 8.52, 20.778], [9.994, 8.764, 19.928], [9.785, 0.823, 19.29], [4.527, 4.353, 24.866], [6.225, 2.161, 20.731], [0.706, 6.288, 21.099], [9.784, 1.961, 22.861], [2.779, 8.457, 24.444], [6.536, 7.732, 16.634], [0.75, 2.952, 17.048], [4.162, 1.661, 16.976], [8.039, 0.773, 21.232], [8.026, 4.354, 24.867], [8.294, 6.046, 21.05], [9.78, 9.931, 23.058], [8.311, 9.722, 17.508], [1.184, 3.32, 20.856], [6.277, 4.678, 23.052], [1.007, 10.106, 19.389], [7.994, 8.498, 21.233], [4.53, 7.16, 24.811], [2.777, 7.208, 22.858], [9.789, 7.211, 22.858], [4.886, 4.115, 17.087], [8.027, 5.793, 23.34], [2.023, 8.352, 19.358], [2.775, 4.681, 23.056], [8.028, 0.543, 23.344], [4.53, 9.602, 24.869], [8.027, 9.603, 24.87], [1.03, 9.607, 24.874], [4.765, 10.007, 19.457], [4.509, 3.353, 20.839], [6.245, 3.464, 19.059], [3.019, 10.362, 16.269], [1.372, 0.747, 13.017], [4.327, 7.546, 15.346], [0.89, 4.846, 19.893], [8.801, 2.278, 12.247], [8.268, 2.592, 17.612], [2.426, 9.058, 13.905], [6.093, 2.607, 16.748], [9.55, 3.89, 16.87], [7.957, 3.252, 20.994], [3.017, 3.204, 18.76], [9.942, 0.791, 14.873], [1.29, 6.771, 17.031], [8.34, 8.658, 15.988], [1.06, 0.736, 21.167], [8.08, 3.073, 14.994], [7.022, 3.374, 10.463], [1.452, 0.031, 17.376], [10.183, 7.904, 16.98], [2.935, 0.505, 19.364], [9.529, 7.439, 21.086], [4.41, 10.342, 15.164], [7.792, 5.872, 9.56], [7.919, 1.402, 14.007], [10.467, 5.291, 15.613], [4.544, 6.048, 21.179], [8.608, 7.527, 14.656]]}, "structure_after_r2SCAN": {"cell_angstrom": [10.5, 10.5, 30.0], "elements": "Si Si Si O O Si O Si O O O O O Si O Si O Si O O O Si O O Si O O O O O Si Si Si O Si Si O Si O O O O Si O Si O O O O O Si Si O O O Si Si O O O Si O O Si O O O O O O O O O O Hf O Hf Hf Hf O O Hf O O O O O O Hf Hf O Hf Hf O O Hf Hf O O Hf Hf Hf O O O Hf O Hf O Hf Hf O O O O O Hf O O Hf O O O O O O O O O O Hf O O O O O Hf O O Hf O O O Hf O O U O O Al O O O U U O O O U U O O O O O O Al O O U O O O", "tags": "01111111100001010101110111110010001100111110011111000000000100001001011121112222112112211221212212122121211122121112112211112121121122212122222111111111111111111111111111111", "positions_angstrom": [[6.223, 4.49, 6.494], [7.101, 4.549, 9.35], [8.311, 2.429, 10.721], [7.444, 9.996, 14.436], [9.23, 4.175, 19.318], [1.64, 5.612, 10.647], [1.049, 4.81, 9.368], [2.836, 7.815, 13.9], [0.054, 3.263, 13.865], [4.187, 0.811, 5.843], [7.568, 8.087, 5.945], [6.368, 3.982, 8.022], [7.666, 4.291, 5.746], [4.296, 7.787, 16.738], [9.73, 7.758, 7.426], [4.677, 1.409, 11.911], [4.166, 2.169, 8.038], [2.145, 10.351, 12.443], [9.373, 4.705, 7.681], [2.021, 9.652, 11.024], [6.121, 1.138, 12.581], [4.326, 6.228, 11.77], [4.89, 8.663, 6.299], [1.592, 6.865, 14.164], [4.319, 3.849, 13.502], [4.902, 5.274, 12.954], [1.751, 8.418, 16.167], [6.261, 9.314, 10.341], [3.679, 10.112, 8.137], [10.27, 10.38, 7.154], [7.237, 10.255, 9.384], [9.988, 9.17, 8.168], [6.169, 7.696, 6.754], [6.127, 0.39, 8.319], [5.438, 8.03, 9.731], [0.398, 1.727, 13.997], [9.416, 6.224, 5.397], [9.2, 7.764, 5.892], [9.499, 3.144, 9.843], [3.616, 7.494, 12.525], [3.751, 8.18, 9.591], [6.45, 1.204, 16.189], [2.122, 8.537, 9.856], [8.571, 9.499, 8.845], [10.389, 3.931, 8.693], [0.881, 5.165, 11.98], [7.907, 0.972, 10.193], [5.262, 3.117, 14.615], [3.248, 5.402, 10.871], [3.587, 0.485, 12.626], [9.216, 4.729, 6.05], [3.746, 9.859, 6.517], [6.428, 7.874, 8.378], [5.076, 3.48, 5.888], [2.205, 9.547, 5.976], [0.645, 10.102, 5.821], [0.906, 2.618, 6.151], [0.977, 9.071, 8.788], [0.717, 1.18, 5.349], [5.488, 6.795, 10.794], [3.995, 2.358, 6.417], [5.842, 6.102, 6.456], [2.51, 2.918, 6.025], [4.596, 0.791, 8.8], [4.526, 1.052, 10.354], [0.59, 2.769, 7.771], [10.373, 3.712, 5.474], [1.439, 7.182, 10.381], [10.183, 8.895, 5.126], [5.598, 1.151, 18.876], [4.245, 2.938, 12.163], [1.655, 1.731, 15.08], [9.14, 4.866, 22.82], [3.871, 9.266, 17.418], [7.256, 4.88, 19.198], [1.815, 5.145, 16.185], [0.39, 0.731, 23.113], [5.639, 8.639, 24.21], [2.135, 3.393, 24.212], [5.639, 10.113, 22.821], [2.839, 4.042, 14.146], [9.185, 2.428, 20.493], [5.639, 2.141, 22.628], [5.859, 9.107, 19.194], [7.905, 5.809, 17.359], [3.887, 2.096, 24.585], [0.389, 2.101, 24.586], [4.019, 0.962, 20.998], [3.881, 4.992, 19.067], [9.139, 3.395, 24.213], [2.14, 10.116, 22.827], [5.654, 7.614, 20.522], [5.636, 3.392, 24.212], [1.968, 5.682, 19.482], [0.389, 7.349, 24.586], [9.142, 8.644, 24.214], [2.136, 3.245, 16.621], [2.14, 2.143, 22.627], [5.644, 6.173, 19.128], [3.889, 0.729, 23.112], [3.887, 5.978, 23.106], [7.648, 10.036, 19.522], [5.642, 7.39, 22.623], [3.46, 6.73, 17.657], [7.385, 2.096, 24.584], [1.054, 4.971, 13.903], [-0.058, 5.696, 18.022], [2.184, 7.377, 20.518], [7.39, 7.346, 24.579], [0.388, 5.983, 23.11], [2.223, 2.309, 20.443], [0.385, 4.543, 24.639], [3.784, 8.69, 20.519], [9.439, 8.936, 19.752], [9.18, 1.009, 19.019], [3.888, 4.538, 24.634], [5.608, 2.366, 20.523], [0.07, 6.477, 20.871], [9.145, 2.146, 22.629], [2.14, 8.642, 24.212], [5.878, 7.663, 16.712], [0.095, 3.099, 16.848], [3.579, 1.722, 16.879], [7.39, 0.954, 20.972], [7.387, 4.539, 24.635], [7.642, 6.23, 20.794], [9.142, 10.116, 22.826], [7.832, 9.509, 17.432], [0.563, 3.495, 20.696], [5.638, 4.863, 22.82], [0.398, 10.291, 19.079], [7.41, 8.654, 21.013], [3.89, 7.344, 24.579], [2.138, 7.393, 22.626], [9.15, 7.395, 22.626], [4.257, 4.176, 16.923], [7.388, 5.978, 23.108], [1.388, 8.462, 19.048], [2.136, 4.866, 22.824], [7.389, 0.728, 23.113], [3.891, 9.786, 24.637], [7.388, 9.788, 24.638], [0.391, 9.792, 24.642], [4.142, 10.238, 19.252], [3.849, 3.531, 20.679], [5.557, 3.708, 18.923], [2.594, 10.472, 15.982], [0.97, 0.934, 12.689], [3.889, 7.782, 15.145], [0.29, 5.01, 19.729], [8.57, 2.236, 12.308], [7.575, 3.288, 17.596], [2.118, 9.307, 13.724], [5.522, 2.689, 16.752], [9.02, 4.296, 16.551], [7.344, 3.441, 20.71], [2.355, 3.365, 18.599], [9.623, 0.906, 14.562], [1.03, 6.932, 17.005], [7.784, 8.264, 16.022], [0.411, 0.905, 20.921], [7.901, 3.148, 14.984], [7.0, 3.384, 10.458], [0.998, 0.143, 17.083], [9.817, 7.938, 16.662], [2.28, 0.65, 19.203], [8.921, 7.584, 20.859], [4.126, 10.482, 15.084], [7.786, 5.874, 9.584], [7.627, 1.369, 14.03], [9.976, 5.498, 15.313], [3.922, 6.234, 20.948], [7.777, 7.146, 14.653]]}, "run_times": ["melt and quench of 2 cells with the learned potential PET-MAD, 64 runs (173 atoms): 2,999 to 6,741 s each on 4 vCPUs (AMD EPYC, Intel Xeon).", "r²SCAN relaxation, 126 runs (173 atoms): 633 to 6,068 s each on 16 vCPUs (AMD EPYC, Intel Xeon).", "HSE06 single point, 4 runs (173 atoms): 687 to 966 s each on 16 vCPUs (AMD EPYC, Intel Xeon)."]}